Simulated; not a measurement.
{"material": "amorphous SiO₂/largely crystalline HfO₂ with an oxide layer of 75% Dy and 25% La", "family": "dipole layers between amorphous silica and largely crystalline hafnia", "design": {"dopant": "La", "codopant": "Dy", "share": 75}, "added_cations_1e14_per_cm2": {"Dy": 5.44, "La": 1.81}, "method": "Learned potentials made this structure. NEP89 quenched the two films, and PET-MAD relaxed them, and then, with every mass set to 25 u, melted the middle of the stack at 5000 K, held it at 3200 K for 4.5 ps, cooled it to 1400 K in 9 ps and then to 100 K, and relaxed it. r²SCAN in our DFT code at 500 eV (PAW, Γ point, dipole correction) then relaxed it for up to 12 steps, towards 0.12 eV/Å. Atoms tagged 0 stayed where the potentials put them, and those tagged 2 moved as one body. The undoped stacks' and crystalline oxides' values were calculated beforehand in our DFT code, with the same PAW files. A threshold shift is the vacuum step of a blank, which is the same stack with a layer of HfO₂, less this stack's. The learned potential is poor for open 4f shells, so it melted Y in place of Dy, and only the DFT relaxation tells the two apart. There Dy is trivalent, with its 4f electrons held in the core, so their levels are left out of the gap.", "check_against_measurements": "This method missed its check: for six elements, differences between mean shifts were 0.32 V off, where 0.25 was allowed and predicting no change gives 0.44. That supports a large change's direction, and not its size. The other quantities are unchecked. Measured with Dy alone, in other stacks: about −0.25 V from a 1 nm cap, of which an unknown share reached the interface (Van Elshocht et al., Journal of Vacuum Science and Technology B 27, 209, 2009).", "limits": "There is no silicon channel, gate metal or fixed charge, and the layer was put at the interface by hand. The potentials have no explicit long-range electrostatics. PET-MAD's energies favour large dipoles more than r²SCAN's do, so it probably exaggerates differences between layers. The slab's free faces can set its gap. The melt's height is fixed by an assumed volume for each oxide, which the added thickness mostly repeats.", "note": "This is one small glass. Its step scatters from glass to glass by 0.6 to 1.2 V, depending on the layer, so only the mean of many is a prediction. A state's shares are as our DFT code divides it among the atoms, and another division would give other shares.", "caution": "Some of these results are doubtful; see the notes after them.", "zero_of_the_shifts": "The blank only adds HfO₂ to HfO₂, which should shift nothing, yet its vacuum step lies 0.26 ± 0.05 V from that of the stack with no layer, for an unknown cause. So the zero of these shifts is unsure by about that much, and those from the blank were mostly more negative than the measured ones.", "threshold_shift_of_all_cells_V": {"mean": -0.403, "standard_error": 0.076, "cells": 128, "mean_from_the_stack_with_no_layer": -0.138}, "r2SCAN": {"vacuum_step_hafnia_less_silica_eV": -0.607, "slab_gap_eV": 3.887, "highest_filled_state_shares": {"O": 0.94, "Si": 0.01, "Hf": 0.02, "Dy": 0.03, "La": 0.0}, "lowest_empty_state_shares": {"O": 0.47, "Si": 0.01, "Hf": 0.44, "Dy": 0.06, "La": 0.02}, "threshold_shift_V": -0.943, "largest_force_left_eV_per_angstrom": 0.729, "dopants": {"Dy": {"effective_coordination_number": 4.8, "oxygen_bond_angstrom": 2.247, "share_of_its_oxygens_on_Si": 0.28, "share_of_its_oxygens_on_Hf": 0.6}, "La": {"effective_coordination_number": 4.57, "oxygen_bond_angstrom": 2.436, "share_of_its_oxygens_on_Si": 0.55, "share_of_its_oxygens_on_Hf": 0.27}}, "Si_O_Si_bridges": 45, "oxygens_on_one_Si": 7, "O_O_bonds": 0}, "structure_from_the_learned_potentials": {"cell_angstrom": [10.5, 10.5, 30.0], "elements": "O O Si O O O O O O O Si O O O Si Si O O Si Si O O Si Si O O Si O Si Si O Si Si Si Si Si O Si Si O Si O Si O O O O O Si O O O O O O Si O O O O O O O Si O O Si O O O O O Hf O O Hf O O O O O Hf Hf Hf O Hf O O O O Hf O O O Hf O O Hf Hf O O O O O O O Hf O O O Hf Hf Hf O O O O O O O O Hf O O O Hf Hf Hf O Hf O Hf O O Hf O O O O Hf Hf Hf O O Dy O O O O La O Dy O O Dy Dy O O O O La O Dy Dy", "tags": "01011101001011010000100101111100011100000000010100001111011111011111100021121221221111222221221111221121121221112112212122112112122221121122122111111111111111111111", "positions_angstrom": [[8.918, 8.432, 8.665], [3.057, 1.229, 11.95], [9.775, 1.052, 7.432], [7.761, 10.103, 10.421], [9.619, 8.554, 11.383], [5.534, 0.472, 11.467], [4.837, 8.443, 8.263], [9.802, 4.898, 14.741], [6.283, 1.078, 8.879], [0.777, 1.049, 6.844], [8.268, 4.281, 14.846], [5.702, 6.305, 5.835], [0.814, 0.001, 11.053], [5.014, 6.632, 10.26], [7.134, 6.383, 6.707], [2.812, 7.888, 12.918], [3.78, 4.45, 5.58], [2.109, 9.531, 5.719], [1.842, 8.138, 6.561], [5.511, 2.351, 8.234], [9.976, 10.313, 13.393], [2.535, 3.349, 7.534], [4.111, 5.93, 6.231], [7.992, 3.827, 10.746], [6.579, 3.515, 8.011], [1.261, 8.455, 12.78], [0.566, 1.294, 10.135], [2.89, 6.556, 11.923], [0.176, 9.544, 12.184], [8.448, 8.642, 10.216], [4.159, 5.885, 7.855], [8.142, 3.76, 7.733], [2.794, 3.078, 9.103], [2.716, 2.455, 12.986], [2.45, 5.042, 11.52], [0.062, 3.587, 12.127], [8.94, 2.442, 7.132], [2.239, 0.499, 6.417], [9.228, 8.556, 7.075], [8.087, 7.658, 6.305], [5.133, 6.892, 8.698], [8.111, 5.044, 6.708], [3.501, 2.99, 6.269], [4.367, 2.756, 9.302], [4.866, 2.257, 6.759], [0.005, 2.575, 10.891], [2.849, 6.98, 5.912], [6.822, 4.908, 11.03], [3.508, 9.333, 8.593], [3.264, 0.193, 7.699], [6.653, 6.576, 8.249], [2.259, 8.384, 8.13], [7.49, 7.449, 10.716], [0.875, 4.976, 11.961], [3.21, 3.894, 12.394], [3.966, 10.447, 11.526], [0.204, 7.961, 6.617], [2.492, 4.443, 9.99], [7.422, 2.284, 10.883], [5.856, 6.881, 12.687], [3.785, 9.161, 12.507], [3.448, 2.089, 14.317], [8.663, 4.085, 9.244], [6.757, 0.865, 10.421], [3.537, 9.848, 10.096], [9.017, 4.108, 12.021], [6.309, 6.445, 11.24], [1.944, 1.786, 9.498], [1.0, 2.647, 13.184], [9.102, 10.183, 6.822], [2.8, 1.732, 5.487], [9.939, 0.973, 9.051], [10.354, 7.848, 24.087], [4.756, 2.553, 20.454], [5.05, 10.335, 20.757], [6.853, 2.6, 24.089], [10.219, 5.169, 18.894], [1.606, 3.893, 24.461], [3.353, 1.124, 22.699], [8.105, 2.797, 14.224], [10.352, 9.099, 22.503], [3.353, 2.598, 24.087], [6.695, 3.491, 20.404], [8.274, 6.348, 19.379], [1.216, 2.801, 16.097], [10.263, 3.633, 20.303], [8.604, 1.454, 24.513], [3.353, 6.375, 22.701], [6.854, 6.374, 22.701], [8.602, 9.143, 24.461], [8.604, 5.262, 22.988], [9.966, 7.478, 20.155], [10.354, 6.377, 22.697], [1.602, 1.452, 24.511], [6.174, 3.908, 17.245], [5.483, 2.526, 16.042], [4.043, 7.98, 17.224], [0.011, 9.419, 20.144], [3.354, 7.848, 24.088], [5.103, 1.452, 24.513], [1.616, 10.489, 20.822], [6.796, 9.863, 18.353], [10.353, 1.126, 22.701], [8.577, 0.854, 16.344], [7.383, 8.44, 15.041], [5.104, 6.702, 24.513], [8.611, 1.469, 18.399], [6.852, 9.098, 22.504], [10.352, 3.849, 22.507], [6.765, 2.352, 18.549], [4.888, 9.726, 17.72], [6.834, 9.441, 20.419], [6.855, 7.847, 24.088], [10.265, 8.177, 15.618], [8.518, 6.947, 17.562], [5.099, 3.893, 24.462], [8.6, 3.894, 24.463], [6.881, 7.593, 19.989], [6.854, 1.125, 22.701], [3.565, 0.555, 18.389], [8.606, 6.702, 24.513], [5.103, 0.012, 22.988], [8.635, 4.91, 20.889], [4.1, 4.072, 18.209], [3.353, 3.848, 22.503], [3.455, 4.262, 20.309], [3.696, 5.973, 17.547], [1.602, 0.013, 22.986], [8.579, 2.42, 20.373], [5.103, 5.263, 22.989], [5.103, 9.142, 24.461], [8.602, 0.014, 22.988], [6.853, 3.847, 22.505], [3.207, 6.229, 19.445], [3.316, 1.098, 20.31], [1.601, 9.143, 24.459], [6.893, 4.88, 18.936], [2.05, 2.682, 20.106], [3.354, 9.097, 22.504], [10.354, 2.598, 24.089], [1.151, 6.569, 19.29], [1.602, 5.263, 22.989], [1.602, 6.702, 24.513], [4.911, 10.423, 15.982], [0.017, 4.394, 16.818], [5.222, 4.985, 20.94], [9.649, 10.209, 18.522], [5.285, 5.573, 16.353], [8.101, 4.032, 16.489], [9.144, 7.185, 13.944], [7.381, 5.56, 14.405], [8.584, 8.93, 16.865], [1.311, 8.479, 18.671], [3.17, 7.549, 14.462], [3.152, 1.766, 16.378], [0.039, 1.212, 15.079], [1.708, 6.045, 17.218], [1.46, 5.115, 20.833], [1.693, 0.082, 15.883], [8.63, 10.183, 20.852], [6.648, 1.11, 14.826], [10.109, 2.712, 18.374], [5.676, 7.076, 14.763], [1.782, 8.502, 16.307]]}, "structure_after_r2SCAN": {"cell_angstrom": [10.5, 10.5, 30.0], "elements": "O O Si O O O O O O O Si O O O Si Si O O Si Si O O Si Si O O Si O Si Si O Si Si Si Si Si O Si Si O Si O Si O O O O O Si O O O O O O Si O O O O O O O Si O O Si O O O O O Hf O O Hf O O O O O Hf Hf Hf O Hf O O O O Hf O O O Hf O O Hf Hf O O O O O O O Hf O O O Hf Hf Hf O O O O O O O O Hf O O O Hf Hf Hf O Hf O Hf O O Hf O O O O Hf Hf Hf O O Dy O O O O La O Dy O O Dy Dy O O O O La O Dy Dy", "tags": "01011101001011010000100101111100011100000000010100001111011111011111100021121221221111222221221111221121121221112112212122112112122221121122122111111111111111111111", "positions_angstrom": [[8.918, 8.432, 8.665], [3.225, 1.02, 12.071], [9.775, 1.052, 7.432], [7.878, 10.077, 10.442], [9.737, 8.35, 11.265], [5.659, 0.31, 11.44], [4.837, 8.443, 8.263], [9.98, 3.835, 14.107], [6.283, 1.078, 8.879], [0.777, 1.049, 6.844], [8.311, 3.54, 14.346], [5.702, 6.305, 5.835], [0.837, -0.109, 10.981], [5.033, 6.645, 10.258], [7.134, 6.383, 6.707], [2.951, 7.694, 12.821], [3.78, 4.45, 5.58], [2.109, 9.531, 5.719], [1.842, 8.138, 6.561], [5.511, 2.351, 8.234], [9.992, 10.016, 13.303], [2.535, 3.349, 7.534], [4.111, 5.93, 6.231], [8.028, 3.794, 10.734], [6.579, 3.515, 8.011], [1.431, 8.334, 12.62], [0.52, 1.273, 10.215], [2.94, 6.388, 11.819], [0.277, 9.355, 12.076], [8.483, 8.578, 10.218], [4.159, 5.885, 7.855], [8.142, 3.76, 7.733], [2.794, 3.078, 9.103], [2.905, 2.302, 13.042], [2.48, 4.864, 11.556], [0.064, 3.39, 12.477], [8.94, 2.442, 7.132], [2.239, 0.499, 6.417], [9.228, 8.556, 7.075], [8.087, 7.658, 6.305], [5.133, 6.892, 8.698], [8.111, 5.044, 6.708], [3.501, 2.99, 6.269], [4.367, 2.756, 9.302], [4.866, 2.257, 6.759], [-0.119, 2.372, 11.184], [2.849, 6.98, 5.912], [6.818, 4.85, 10.959], [3.508, 9.333, 8.593], [3.264, 0.193, 7.699], [6.653, 6.576, 8.249], [2.259, 8.384, 8.13], [7.498, 7.423, 10.769], [0.96, 4.766, 12.184], [3.342, 3.718, 12.329], [4.098, 10.282, 11.545], [0.204, 7.961, 6.617], [2.447, 4.416, 9.987], [7.46, 2.256, 10.827], [5.875, 6.668, 12.701], [3.97, 8.941, 12.455], [3.677, 2.078, 14.39], [8.663, 4.085, 9.244], [6.833, 0.826, 10.397], [3.562, 9.81, 10.101], [9.076, 4.167, 11.936], [6.317, 6.368, 11.218], [1.886, 1.85, 9.592], [1.254, 2.334, 13.21], [9.102, 10.183, 6.822], [2.8, 1.732, 5.487], [9.939, 0.973, 9.051], [10.734, 6.724, 23.714], [5.112, 1.471, 20.053], [5.42, 9.234, 20.381], [7.234, 1.476, 23.717], [10.62, 4.139, 18.594], [1.987, 2.769, 24.089], [3.734, 0.001, 22.327], [7.917, 2.156, 13.644], [10.733, 7.976, 22.131], [3.734, 1.475, 23.715], [7.076, 2.456, 20.027], [8.682, 5.266, 18.985], [1.477, 2.176, 16.022], [10.628, 2.549, 19.918], [8.984, 0.33, 24.141], [3.734, 5.252, 22.329], [7.235, 5.251, 22.329], [8.983, 8.019, 24.089], [8.985, 4.139, 22.616], [10.326, 6.424, 19.78], [10.735, 5.253, 22.325], [1.983, 0.328, 24.139], [6.472, 2.849, 16.845], [5.859, 1.254, 15.861], [4.523, 6.96, 16.937], [0.415, 8.353, 19.809], [3.734, 6.725, 23.716], [5.484, 0.329, 24.14], [2.014, 9.426, 20.474], [7.268, 8.903, 18.046], [10.734, 0.002, 22.328], [8.946, -0.058, 16.093], [7.975, 7.696, 14.68], [5.485, 5.579, 24.141], [8.914, 0.352, 18.209], [7.233, 7.974, 22.132], [10.733, 2.726, 22.134], [7.139, 1.338, 18.238], [5.38, 8.736, 17.325], [7.203, 8.329, 20.073], [7.236, 6.724, 23.716], [10.72, 7.324, 15.254], [9.096, 5.833, 17.151], [5.48, 2.77, 24.089], [8.981, 2.771, 24.091], [7.27, 6.522, 19.507], [7.234, 0.002, 22.329], [4.011, -0.464, 17.948], [8.987, 5.578, 24.141], [5.484, -1.112, 22.616], [8.983, 3.836, 20.498], [4.362, 2.968, 17.717], [3.734, 2.725, 22.131], [3.817, 3.157, 19.923], [4.017, 4.961, 17.129], [1.983, -1.111, 22.614], [8.961, 1.323, 20.114], [5.484, 4.139, 22.616], [5.484, 8.019, 24.089], [8.983, -1.11, 22.616], [7.234, 2.724, 22.133], [3.613, 5.114, 19.046], [3.718, -0.013, 19.906], [1.982, 8.02, 24.087], [7.277, 3.828, 18.514], [2.428, 1.577, 19.644], [3.734, 7.974, 22.132], [10.734, 1.475, 23.717], [1.568, 5.528, 18.961], [1.983, 4.139, 22.616], [1.983, 5.579, 24.141], [5.735, 8.915, 15.469], [0.095, 3.686, 16.469], [5.59, 3.887, 20.548], [10.158, 9.171, 18.145], [5.632, 4.573, 15.987], [8.326, 3.199, 15.977], [9.491, 6.502, 13.435], [7.663, 5.019, 14.126], [9.09, 7.921, 16.548], [1.778, 7.462, 18.463], [3.256, 7.193, 14.32], [3.439, 1.219, 16.301], [0.417, 0.511, 15.074], [2.013, 5.142, 16.9], [1.865, 4.013, 20.468], [2.098, -0.578, 15.732], [8.99, 9.124, 20.436], [7.201, 0.026, 14.404], [10.256, 1.753, 17.994], [6.057, 6.545, 14.749], [2.147, 7.792, 16.106]]}, "notes_on_the_results": {"known_limit": "Where our DFT code holds a lanthanide's 4f shell in the core, it uses pslibrary's PAW files with an added f projector. That projector was set by agreement with VASP, so a repeat in VASP isn't wholly independent. "}, "run_times": ["melt and quench of 2 cells with the learned potential PET-MAD, 64 runs (164 atoms): 2,496 to 7,906 s each on 4 vCPUs (AMD EPYC, Intel Xeon).", "r²SCAN relaxation in our DFT code, 128 runs (164 atoms): 144 to 1,318 s each on 16 vCPUs (AMD EPYC, Intel Xeon).", "HSE06 single point in our DFT code, 4 runs (164 atoms): 440 to 667 s each on 16 vCPUs (AMD EPYC)."]}